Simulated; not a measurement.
{"formula": "Rh2(SeO3)3", "space_group": "P6_3/m", "property": "Bader charges", "method": {"name": "r²SCAN, with Bader's analysis of the density", "program": "our DFT code", "known_error": "In our tests on over 100 crystals, our DFT code's and VASP's mean charges of an element differed by 0.01 e in the median, and by about 0.3 e at most, in perchlorates, where our DFT code's match a calculation with all the electrons."}, "notes": ["Sites are numbered by element in the order of the structure's list, and are given only where an element's atoms differ by 0.05 e or more.", "A Bader charge is not an oxidation state: in a salt it's usually smaller, and in an alloy it also counts how the atoms share the space.", "Our own script averages the atoms' charges, and gives any maximum of the density on a bond between two like atoms of a non-metal or metalloid to those atoms.", "The remaining notes are on the crystal's structure and ground state.", "In our tests on compounds of Rh, Ir, Pd, Pt or Au with oxygen or a halogen, the gap in r²SCAN was typically 30 to 50% narrower than HSE06's, which may itself be too wide."], "structure": {"cell": {"a": 7.854, "c": 7.482}, "sites": [["Rh", "4f", "1/3", "2/3", 0.0632], ["Se", "6h", 0.3135, 0.0411, 0.25], ["O", "6h", 0.11, 0.5366, 0.25], ["O", "12i", 0.1823, 0.7701, 0.569]], "relaxed_in": "r²SCAN", "starting_structure": "a calculated one from the Open Quantum Materials Database"}, "values": {"mean_charges_e": {"Rh": 1.47, "Se": 2.07, "O": -1.02}, "charges_of_unlike_sites_e": {"O1": -0.96, "O2": -1.05}, "mean_basin_volumes_Å3": {"Rh": 12.2, "Se": 17.0, "O": 13.5}}, "ground_state": {"method": "r²SCAN", "program": "our DFT code", "energy_above_hull_meV_per_atom": 13, "magnetic_order": "none"}, "run_times": {"this_property": ["Our DFT code, r²SCAN single point with Bader charges (28 atoms, 5×5×5 k-mesh): 12 s on 16 vCPUs (AMD EPYC)."]}}